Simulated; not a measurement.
{"formula": "Pb3I4Br2", "space_group": "R-3m", "property": "band gap", "method": {"name": "HSE06, without phonons or spin–orbit coupling, but for the values that name the coupling", "program": "dft", "known_error": "In our tests on ten halides of Tl or Pb, HSE06 without spin–orbit coupling missed the measured gap by 0.3 eV on average, either way."}, "notes": ["HSE06's band edges were sought on its k-mesh, at points where the ground state's bands lie at or near their edges, and where its own levels pointed to a narrower gap. So a place that symmetry doesn't fix is usually taken from those bands, and is only rough.", "The change that spin–orbit coupling makes to the gap is from HSE06 made self-consistent with it.", "In our tests on five halides of Tl or Pb, HSE06's gap with the coupling was 0.4 to 1.0 eV narrower than the measured one.", "Coordinates of k are in the reciprocal axes of the conventional cell."], "values": {"band_gap_eV": 2.9, "gap_type": "indirect", "valence_top_at": "near k = (0.08, 0.09, 1.15)", "conduction_bottom_at": "zone-boundary point k = (0, 0, 1.5)", "least_direct_gap_eV": 2.94, "least_direct_gap_at": "zone-boundary point k = (0, 0, 1.5)", "band_gap_with_spin_orbit_eV": 2.12, "gap_type_with_spin_orbit": "direct, or nearly so", "least_direct_gap_with_spin_orbit_eV": 2.12}, "structure": {"cell": {"a": 4.515, "c": 60.989}, "sites": [["Pb", "3a", 0, 0, 0], ["Pb", "6c", 0, 0, 0.4414], ["I", "6c", 0, 0, 0.1938], ["I", "6c", 0, 0, 0.3021], ["Br", "6c", 0, 0, 0.0821]], "relaxed_in": "r²SCAN+rVV10", "starting_structure": "a calculated one, made by putting other elements into a structure from the Materials Project or the Crystallography Open Database and relaxing it with the learned potential PET-OMat"}, "ground_state": {"method": "r²SCAN+rVV10", "program": "dft", "energy_above_hull_meV_per_atom": 16, "band_gap_eV": 2.5, "band_gap_with_spin_orbit_eV": 1.76, "magnetic_order": "none"}, "notes_on_the_results": {"notes": ["At their nearest, the two edges' k-points lie 0.24 Å⁻¹ apart."]}, "run_times": {"this_property": ["HSE06 single point with band energies, 2 runs (9 atoms): 20 s (25 k-points, bands at 2 k-points) and 25 s (16 k-points, bands at 3 k-points) on 16 vCPUs (Intel Xeon).", "HSE06+SOC single point with band energies (9 atoms, 16 k-points, bands at 3 k-points): 3.2 min on 16 vCPUs (Intel Xeon).", "Together these used 63 vCPU-minutes."]}}